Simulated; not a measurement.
{"formula": "HfNb4S8", "space_group": "P6_3/mmc", "property": "refractive index and optical absorption", "method": {"name": "r²SCAN by independent particles, moved to HSE06's gap, without excitons, local fields, phonons or spin–orbit coupling", "program": "dft", "known_error": "In our tests on 54 crystals with direct gaps over 1.2 eV, it missed the refractive index measured below the gap by 3% on average, while Abbe numbers were about a quarter too high, and absorption near the edge was often only half the measured."}, "caution": "Some of these results are doubtful; see the notes after them.", "values": {"refractive_index_at_long_wavelengths": 3.74, "electronic_permittivity": 14.0, "refractive_index_at_589_nm": 4.25, "refractive_index_at_589_nm_by_polarisation": {"across c": 4.53, "along c": 3.66}, "birefringence_at_long_wavelengths": 0.533, "birefringence_at_589_nm": 0.871, "abbe_number": null, "onset_of_direct_absorption_at_1_per_μm_eV": 0.88, "onset_above_band_gap_eV": 0.5, "onset_of_direct_absorption_at_10_per_μm_eV": 1.49, "direct_absorption_at_589_nm_per_μm": 33, "efficiency_of_an_ideal_solar_cell_0.5_μm_thick_by_direct_absorption_percent": 6.1}, "structure": {"cell": {"a": 6.699, "c": 12.752}, "sites": [["Hf", "2a", 0, 0, 0], ["Nb", "2b", 0, 0, 0.25], ["Nb", "6h", 0.4941, 0.9882, 0.25], ["S", "4f", "1/3", "2/3", 0.125], ["S", "12k", 0.1681, 0.3362, 0.6264]], "relaxed_in": "r²SCAN", "starting_structure": "a guess, made by putting other elements into another crystal's structure, and relaxing or resizing it with learned potentials"}, "ground_state": {"method": "r²SCAN", "program": "dft", "energy_above_hull_meV_per_atom": 0, "magnetic_order": "none"}, "notes_on_the_results": {"notes": ["Every transition is moved up by 0.41 eV, which makes the least direct gap 0.77 eV, as in HSE06. The band gap in HSE06 is 0.38 eV, and without phonons nothing is absorbed between the two.", "The transition across r²SCAN's least direct gap, at Γ, is forbidden or nearly so: its Kane energy 2|p|²/m is under 0.01 eV. The first transition at that point whose mean Kane energy is 1 eV or more lies 0.94 eV higher.", "Some polarisation reaches 1 per μm at 0.85 eV, and at 1.16 eV all of them do, a spread of 0.31 eV. By axis, it is first reached at 0.85 eV across c and 1.16 eV along c.", "Up to 8 eV, the mean ε₂, smoothed by 0.1 eV, has peaks of 14 at 2.2 eV, 11 at 3.9 eV and 10 at 5.9 eV.", "Light of 589 nm lies above the direct gap, so the index there is the real part of a complex one, which we haven't tested and which can change fast with the wavelength. The mean index doesn't rise from 656 nm to 486, where it is 4.27 and 3.31, so it has no Abbe number.", "Sunlight (AM1.5G) offers 67.2 mA/cm² above the band gap of 0.38 eV, of which a film 500 nm thick on a mirror, with no reflection at its front, absorbs 50.6 by direct transitions. With only the radiative loss of a perfect absorber with that gap, a film's efficiency would be 6.1%. That is as uncertain as the absorption near the edge.", "The shift exceeds the gap that it corrects, so the strength of the absorption near the edge is uncertain.", "Spin–orbit coupling, which is left out, narrows the least direct gap by 0.09 eV, and may move the onsets by as much.", "The onsets share the error of HSE06's gap. In our tests on 27 semiconductors to which it gave under 1 eV, HSE06 missed the measured gap by 0.2 eV on average.", "The remaining notes are on the crystal's structure and ground state.", "In r²SCAN, a gap as narrow as this crystal's is often half the real one, or less."]}, "run_times": {"this_property": ["HSE06 single point with band energies, 2 runs (26 atoms, 48 k-points): 45 s (bands at 3 k-points) and 90 s (bands at 5 k-points) on 16 vCPUs.", "HSE06 single point (26 atoms, 48 k-points): 36 s on 16 vCPUs (AMD EPYC).", "r²SCAN single point with independent-particle optics (26 atoms, 196 k-points, 273 bands, k·p interpolation between the k-points): 2.5 min on 16 vCPUs (Intel Xeon).", "r²SCAN single point with independent-particle optics (26 atoms, 196 k-points, 1 k-point for the optics, 82 empty bands): 16 s on 16 vCPUs (AMD EPYC).", "Together these used 90 vCPU-minutes."]}}